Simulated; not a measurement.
{"formula": "NiCu15", "space_group": "P-6m2", "property": "electric field gradients and quadrupole couplings", "method": {"name": "r²SCAN", "program": "dft", "known_error": "In our tests on 74 crystals, 83 quadrupole couplings of various elements lay typically 10% from the measured ones, and within 25% four times in five, though small ones can be far off."}, "caution": "Some of these results are doubtful; see the notes after them.", "values": {"sites": null}, "structure": {"cell": {"a": 5.042, "c": 8.27}, "sites": [["Ni", "1a", 0, 0, 0], ["Cu", "1b", 0, 0, 0.5], ["Cu", "2h", "1/3", "2/3", 0.2501], ["Cu", "3j", 0.5, 0.5, 0], ["Cu", "3k", 0.5003, 0.4997, 0.5], ["Cu", "6n", 0.8341, 0.1659, 0.2489]], "relaxed_in": "r²SCAN", "starting_structure": "a calculated one from the Alexandria database"}, "ground_state": {"method": "r²SCAN", "program": "dft", "energy_above_hull_meV_per_atom": 16, "magnetic_order": "none"}, "notes_on_the_results": {"notes": ["The gradients are for atoms at rest. Vzz is the tensor's principal value of largest size, in 10²¹ V/m², and η its asymmetry. C_Q is the size of eQVzz/h, for ⁶³Cu, which has spin 3/2 and Q = −220 mb (Stone, IAEA, INDC(NDS)-0833, 2021). A site's number counts its element's sites in the structure's order. None is given as a value, since a gradient at Cu didn't settle.", "The gradient at Cu1 didn't settle, since its Vzz of about +0.14 changes by 0.09 on a coarser mesh of k-points.", "At Cu2, Vzz = +0.043 along c and η = 0, so ⁶³Cu has C_Q = 0.229 MHz and its NQR line at 0.114 MHz. A coarser mesh of k-points changes it by 76%.", "At Cu3, Vzz = −1.08 at right angles to c (towards a neighbouring Ni) and η = 0.06, so ⁶³Cu has C_Q = 5.75 MHz and its NQR line at 2.88 MHz. A coarser mesh of k-points changes it by 17%.", "The gradient at Cu4 didn't settle, since its Vzz of about +0.16 changes by 0.07 on a coarser mesh of k-points.", "At Cu5, Vzz = −0.67 towards a neighbouring Ni and η = 0.38, so ⁶³Cu has C_Q = 3.56 MHz and its NQR line at 1.82 MHz.", "By Löwdin's projections, Cu2's d orbitals hold 9.80 electrons, and dxy + dx²−y² − (dxz + dyz)/2 − dz² is 0.00, with z along the axis of Vzz; Cu3's d orbitals hold 9.79 electrons, and dxy + dx²−y² − (dxz + dyz)/2 − dz² is +0.01, with z along the axis of Vzz; Cu5's d orbitals hold 9.80 electrons, and dxy + dx²−y² − (dxz + dyz)/2 − dz² is 0.00, with z along the axis of Vzz. These counts move charge from anions to cations, so they compare only between sites with like neighbours, and to about 0.03 electron. A positive imbalance makes Vzz more positive, but uneven p orbitals, which aren't counted, often outweigh it.", "Vzz at other sites: Ni under 0.005 in size. Vzz at Ni is unsure, since it changes much with the k-points.", "At another element's site that isn't called unsure, a coarser mesh of k-points may change the gradient by up to a quarter, or by 0.04 × 10²¹ V/m² where it is small."]}, "run_times": {"this_property": ["r²SCAN single point with electric field gradients (16 atoms, 1,352 k-points): 64 s on 16 vCPUs (Intel Xeon).", "r²SCAN single point with electric field gradients (16 atoms, 600 k-points): 2.6 min on 4 vCPUs (Intel Xeon).", "r²SCAN single point (16 atoms, 1,352 k-points): 65 s on 16 vCPUs (Intel Xeon).", "Together these used 45 vCPU-minutes."]}}